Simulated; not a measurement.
{"title": "The residual resistivity of Al2La (C15) with a long-range order of 0.76", "composition, at.%": {"La": 33.3, "Al": 66.7}, "the perfect crystal": "Al2La (C15), Fd-3m (227)", "series": ["The residual resistivity of Al2La (C15) as it loses its order", "The residual resistivity of aluminides with a long-range order of about 0.75"], "method": "The Kubo–Greenwood formula, summed by our own script on the levels and velocities of plane-wave PAW DFT in VASP 6.6.1, in r²SCAN, PBEsol and LDA, all on structures that PBEsol relaxed at 400 eV on 2×2×2 k-points. Each method has one self-consistent run on each cell, on 8 other inequivalent k-points, at 400 eV, with a Gaussian smearing of 0.1 eV and the PBE PAW datasets Al and La. The runs have no spin, and no moments were tried. A periodic cell conducts perfectly by itself, so each one's conductivity, as a mean over directions, was summed with an added scattering rate η of 0.1 to 0.5 eV (a Lorentzian's half width), and fitted to 1/(ρ + aη) + cη. The result is the cells' mean ρ, and the extrapolation is our own. The atoms are at rest, so it leaves out phonons, as well as grain boundaries, surfaces, spin–orbit coupling and localisation beyond the cell.", "structures found by": "Three supercells of different shapes each had 68 La and 136 Al sites. In each, 11 random atoms of each element swapped places. The long-range order is 1 less the shares of each element's sites that hold the other, so that 0 is random. Each cell was shaken and relaxed on the learned potential PET-MAD, and PBEsol then relaxed its atoms and its cell. The disorder is frozen in, and wasn't annealed. We didn't calculate whether the crystal would hold so much, or would hold it in this form, so a real film may instead have other defects, clusters or a second phase.", "our tests": "We compared about 680 of our results with about 3 defects for each 100 sites, in PBEsol, with the dilute limit by another method and program, which they needn't match exactly. In hosts with ample carriers, about 530 defects with no spin gave a median of 0.99 times that limit, with four fifths between 0.78 and 1.22 times, and all between 0.3 and 2.5. Another 70 weak scatterers, whose limit is under 5 µΩ·cm, gave 0.8 to 2.3 times, and 34 that were run with spin 0.2 to 1.9. In semimetals and other hosts with few carriers, 46 gave 0.1 to 3.3 times. That leaves out the cases that we call unresolved and ten whose guests lay in another place, and no larger amount was compared. The functionals share these errors, so their spread is no bound on them.", "lab check": "This method narrowly passed its lab check on crystals. r²SCAN (or PBEsol, for three with moments) was off by a factor of 1.32 on average, where our limit for passing is 1.35, against the measured residual resistivities of 21 crystals with 2 to 26% of vacancies or solutes. It gave 0.6 to 1.3 times the measured value, but 3.5 times for one nitride whose perfect crystal is unstable. It put in the right order all ten pairs that differ only in amount, and whose measured values differ by over 20%. None had interstitials or exchanged atoms, and none was of NiAl, TiN, Ru, Mo, Rh or Ir.", "doubts": ["Some of these results are doubtful; see the notes after them."], "what failed in a cell": ["In r²SCAN: It passed its time limit."], "results": {"r²SCAN": {"the residual resistivity, in µΩ·cm": 146, "the same from each cell alone, µΩ·cm": [149, 142], "the same from η of 0.2 to 0.6 eV, µΩ·cm": 145, "the same for the perfect crystal, which should give zero, µΩ·cm": 8.1, "states at the Fermi level, per eV and atom": 0.55, "the perfect crystal's states there": 0.59, "energy over the perfect crystal, eV per atom": 0.159}, "PBEsol": {"the residual resistivity, in µΩ·cm": 135, "the same from each cell alone, µΩ·cm": [139, 132], "the same from η of 0.2 to 0.6 eV, µΩ·cm": 136, "the same for the perfect crystal, which should give zero, µΩ·cm": 9.8, "states at the Fermi level, per eV and atom": 0.62, "the perfect crystal's states there": 0.66, "energy over the perfect crystal, eV per atom": 0.148}, "LDA": {"the residual resistivity, in µΩ·cm": 133, "the same from each cell alone, µΩ·cm": [137, 130], "the same from η of 0.2 to 0.6 eV, µΩ·cm": 134, "the same for the perfect crystal, which should give zero, µΩ·cm": 10.1, "states at the Fermi level, per eV and atom": 0.63, "the perfect crystal's states there": 0.67, "energy over the perfect crystal, eV per atom": 0.147}}, "the methods' range, as % of their mean": 9, "each element's rough share of the states at the Fermi level within the atoms' spheres, in r²SCAN, %": {"La": 76, "Al": 24}, "the relaxed cells, in PBEsol": {"density, g/cm³": 4.73, "the perfect crystal's density, g/cm³": 4.89, "swelling over the perfect crystal with as many sites, % by volume (unsure by 0.5 points or more)": 3.5, "the largest principal strain of any cell against the perfect crystal, at equal volumes, % (unsure by up to 2 points)": 1.4, "rms move of the atoms from their sites, Å": 0.44, "shortest and typical distance from an atom of the first element to the nearest of the second, Å": {"La–La": [2.96, 3.42], "La–Al": [2.84, 3.17], "Al–Al": [2.55, 2.75]}}, "the first cell": {"vectors, Å": [[4.057, -12.316, 8.169], [-12.142, -8.125, -3.971], [8.259, -8.151, -16.321]], "atoms, Å": [["Al", 1.25, -15.55, -15.17], ["Al", 1.0, -13.4, -13.01], ["Al", 3.04, -15.43, -13.09], ["Al", 2.9, -13.41, -15.11], ["Al", -2.14, -14.37, -13.53], ["Al", 4.6, -11.3, -14.97], ["Al", 4.76, -9.41, -13.13], ["Al", 1.1, -19.47, -11.18], ["Al", 1.08, -17.48, -9.2], ["Al", 3.08, -19.52, -9.08], ["Al", 3.12, -17.44, -11.12], ["Al", -1.56, -18.44, -10.42], ["Al", 5.08, -15.37, -11.01], ["Al", 5.16, -13.24, -9.07], ["Al", 7.09, -15.21, -8.99], ["Al", 7.2, -13.29, -11.08], ["Al", -2.86, -19.4, -15.18], ["Al", -2.95, -17.34, -13.15], ["Al", -0.9, -19.47, -13.24], ["Al", -0.73, -17.53, -15.3], ["Al", 0.89, -23.38, -7.01], ["Al", 0.93, -21.48, -5.01], ["Al", -1.15, -11.31, -13.05], ["Al", 2.91, -21.58, -7.09], ["Al", 4.9, -17.29, -5.02], ["Al", 8.3, -19.17, -5.65], ["Al", 6.81, -16.95, -6.9], ["Al", 8.97, -15.07, -7.02], ["Al", -3.18, -21.44, -8.98], ["Al", -1.08, -23.38, -9.07], ["Al", -1.0, -21.39, -11.13], ["Al", -2.99, -15.32, -11.15], ["Al", -0.89, -15.67, -9.44], ["Al", -1.05, -13.37, -11.0], ["Al", 0.98, -11.3, -11.08], ["Al", 1.02, -9.21, -9.16], ["Al", 3.06, -11.21, -9.16], ["Al", 2.98, -9.27, -11.21], ["Al", 5.22, -7.14, -11.31], ["Al", -7.04, -13.25, -13.22], ["Al", -5.01, -15.24, -13.2], ["Al", -5.02, -13.08, -15.1], ["Al", -0.41, -16.64, -4.72], ["Al", -3.03, -19.43, -7.18], ["Al", -3.03, -17.36, -5.35], ["Al", -0.95, -19.42, -5.14], ["Al", -0.99, -17.48, -7.32], ["Al", 4.17, -11.68, -3.96], ["Al", 0.91, -15.4, -7.14], ["Al", 2.13, -12.99, -4.98], ["Al", 2.82, -15.56, -5.11], ["Al", 3.06, -13.28, -7.36], ["Al", -0.26, -13.97, -4.88], ["Al", 5.12, -11.14, -7.23], ["Al", 5.13, -9.13, -5.19], ["Al", -5.2, -19.39, -9.01], ["Al", -5.08, -17.28, -11.28], ["Al", 1.01, -19.47, -3.0], ["Al", 1.07, -17.43, -0.95], ["Al", -0.98, -7.16, -9.14], ["Al", 2.99, -17.5, -2.98], ["Al", -3.56, -19.93, -4.58], ["Al", 4.99, -15.6, -2.99], ["Al", 4.85, -13.47, -1.48], ["Al", 7.1, -15.56, -1.16], ["Al", 7.14, -13.32, -2.77], ["Al", -3.05, -11.15, -7.18], ["Al", -2.94, -9.22, -5.13], ["Al", -0.92, -11.23, -5.05], ["Al", -0.98, -9.2, -7.16], ["Al", 1.07, -7.11, -7.23], ["Al", 1.05, -5.12, -5.21], ["Al", 3.13, -7.09, -5.23], ["Al", 3.08, -5.09, -7.26], ["Al", -7.02, -11.24, -11.18], ["Al", -2.94, -21.41, -0.92], ["Al", -5.08, -11.11, -9.13], ["Al", -1.06, -21.45, -3.01], ["Al", 1.97, -10.42, 2.65], ["Al", -2.88, -13.1, -0.82], ["Al", -0.93, -15.32, -0.87], ["Al", -0.88, -12.96, -2.57], ["Al", -5.5, -13.63, -1.57], ["Al", 1.1, -11.14, -3.03], ["Al", 3.15, -11.5, -1.34], ["Al", 3.14, -9.18, -3.22], ["Al", -7.06, -15.29, -7.12], ["Al", -6.96, -13.06, -5.3], ["Al", -4.89, -15.24, -5.6], ["Al", -5.13, -13.02, -7.24], ["Al", -2.93, -19.33, 1.05], ["Al", -2.98, -17.28, 2.94], ["Al", -4.91, -7.14, -5.16], ["Al", -0.95, -17.36, 1.06], ["Al", 1.09, -15.35, 1.01], ["Al", 1.12, -13.39, 3.05], ["Al", 3.08, -15.4, 2.98], ["Al", 3.22, -13.38, 0.84], ["Al", 4.53, -10.86, 0.93], ["Al", -7.16, -17.51, -0.75], ["Al", -4.97, -19.29, -0.76], ["Al", -4.94, -17.96, -3.07], ["Al", -6.85, -11.22, -3.06], ["Al", -6.9, -9.31, -0.95], ["Al", -4.89, -11.1, -0.88], ["Al", -4.89, -9.24, -3.05], ["Al", 0.59, -3.46, -0.54], ["Al", -2.9, -7.23, -3.13], ["Al", -0.77, -7.37, -1.39], ["Al", -0.9, -5.18, -3.28], ["Al", -6.09, -6.3, -1.35], ["Al", 1.11, -3.01, -3.25], ["Al", -10.94, -9.03, -5.08], ["Al", -8.92, -11.08, -5.17], ["Al", -9.03, -9.09, -7.15], ["Al", -7.14, -15.41, 1.07], ["Al", 1.11, -21.47, -13.25], ["Al", -5.03, -15.3, 3.03], ["Al", -5.0, -13.23, 1.14], ["Al", -2.91, -11.15, 1.16], ["Al", 5.17, -17.38, -13.09], ["Al", -0.99, -11.31, 3.18], ["Al", 0.13, -5.77, 0.56], ["Al", 9.13, -13.84, -13.07], ["Al", 2.68, -7.66, 3.07], ["Al", -1.5, -26.09, -9.46], ["Al", -2.86, -15.0, 4.81], ["Al", 5.01, -21.77, -9.16], ["Al", 2.65, -11.6, -17.25], ["Al", -0.9, -13.34, 4.99], ["Al", 1.09, -11.44, 5.13], ["Al", 3.28, -11.46, 6.78], ["Al", 3.01, -9.36, 5.16], ["Al", -2.44, -15.24, -19.25], ["Al", 0.98, -25.34, -9.08], ["Al", -0.54, -15.57, -17.25], ["La", 3.97, -12.34, -12.02], ["La", 6.22, -10.17, -10.28], ["La", -3.51, -15.9, -16.0], ["La", 7.45, -11.42, -13.87], ["La", 7.03, -8.57, -15.03], ["La", 3.99, -16.33, -8.11], ["La", 5.69, -14.01, -5.73], ["La", -3.92, -20.2, -11.94], ["La", 0.01, -16.42, -12.32], ["La", 1.98, -14.41, -10.14], ["La", 3.87, -20.58, -3.91], ["La", 6.15, -18.55, -2.17], ["La", 8.11, -16.38, -4.12], ["La", -2.1, -22.43, -5.95], ["La", 5.49, -19.72, -6.79], ["La", -0.1, -20.38, -8.21], ["La", 1.9, -18.42, -6.05], ["La", 0.15, -12.26, -7.91], ["La", 2.15, -10.15, -6.18], ["La", -2.26, -14.34, -7.09], ["La", 4.09, -8.15, -8.23], ["La", -5.98, -14.24, -10.17], ["La", -4.04, -12.23, -12.18], ["La", -1.99, -10.25, -10.11], ["La", 1.83, -14.53, -2.28], ["La", -6.13, -18.38, -5.98], ["La", -3.89, -16.65, -8.4], ["La", 4.11, -16.38, -0.01], ["La", -5.53, -21.59, -2.82], ["La", -1.94, -18.42, -2.14], ["La", 0.18, -8.25, -4.26], ["La", 2.08, -5.95, -2.23], ["La", -8.15, -12.07, -8.29], ["La", -5.98, -10.05, -6.08], ["La", -4.02, -8.1, -8.2], ["La", -1.98, -6.13, -6.14], ["La", 0.35, -12.07, 0.21], ["La", -2.94, -15.2, -3.21], ["La", -7.05, -15.62, -3.33], ["La", 2.0, -8.82, -0.31], ["La", -3.9, -12.33, -4.18], ["La", -2.0, -10.16, -2.01], ["La", -0.17, -16.61, 4.32], ["La", 2.22, -14.38, 5.98], ["La", 4.17, -12.44, 3.81], ["La", -5.96, -18.34, 2.13], ["La", -4.11, -16.23, -0.09], ["La", -1.88, -14.24, 1.98], ["La", -3.98, -8.17, 0.06], ["La", 5.9, -14.25, -13.89], ["La", -9.87, -10.13, -2.0], ["La", -2.64, -4.96, -0.76], ["La", -7.73, -8.0, -3.96], ["La", 4.12, -20.44, -12.13], ["La", 6.14, -18.55, -10.1], ["La", 8.08, -16.59, -11.75], ["La", -1.89, -22.54, -14.04], ["La", -0.43, -8.7, 1.47], ["La", -8.04, -12.46, -0.01], ["La", 2.17, -18.45, -14.16], ["La", -9.07, -13.48, -3.0], ["La", 8.22, -21.02, -8.29], ["La", 0.13, -24.66, -12.06], ["La", 1.92, -22.46, -10.18], ["La", 9.28, -17.8, -8.41], ["La", -0.38, -12.75, -15.7], ["La", 1.7, -10.43, -14.2], ["La", 3.69, -25.3, -10.65]]}, "notes_on_the_results": {"doubts": ["It rests on only 2 of the three cells.", "In the relaxation up to 15% of a cell's atoms on sites moved by over 0.6 Å, so the lattice has partly rebuilt itself, and the name says only how it began."]}, "run_times": ["relaxations with the learned potential PET-MAD, and not DFT, 4 runs (204 atoms): 27 to 197 s each on 4 vCPUs (AMD EPYC, Intel Xeon).", "PBEsol relaxation, in VASP, 8 runs (204 atoms): 1,730 to 13,344 s each on 32 vCPUs (AMD EPYC, Intel Xeon).", "single point with optical matrix elements, in VASP, with no result as it passed its time limit, 4 runs: 36,004 s each on 32 vCPUs (AMD EPYC, Intel Xeon).", "r²SCAN single point with optical matrix elements, in VASP, 5 runs (204 atoms): 7,909 to 34,669 s each on 32 vCPUs (AMD EPYC, Intel Xeon).", "PBEsol single point with optical matrix elements, in VASP, 6 runs (204 atoms): 2,697 to 5,635 s each on 32 vCPUs (AMD EPYC).", "LDA single point with optical matrix elements, in VASP, 6 runs (204 atoms): 2,407 to 5,805 s each on 32 vCPUs (AMD EPYC, Intel Xeon)."]}